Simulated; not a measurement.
{"formula": "Sr4Pd2Ag", "space_group": "Cm", "property": "electric field gradients and quadrupole couplings", "method": {"name": "r²SCAN", "program": "our DFT code", "known_error": "In our tests on 74 crystals, 83 quadrupole couplings of various elements lay typically 10% from the measured ones, and within 25% four times in five, though small ones can be far off."}, "notes": ["The gradients are for atoms at rest. Vzz is the tensor's principal value of largest size. A coupling is the size of eQVzz/h, for the isotope's tabulated quadrupole moment Q (Stone, IAEA, INDC(NDS)-0833, 2021). A site's number counts its element's sites in the structure's order."], "caution": "Some of these results are doubtful; see the notes after them.", "values": {"sites": {"Sr1": {"Vzz_1e21_V_per_m2": -2.21, "asymmetry": 0.25, "isotope": "87Sr", "quadrupole_coupling_size_MHz": 16.3, "highest_NQR_line_MHz": 2.7}, "Sr2": {"Vzz_1e21_V_per_m2": -2.17, "asymmetry": 0.38, "isotope": "87Sr", "quadrupole_coupling_size_MHz": 16.0, "highest_NQR_line_MHz": 2.64}, "Sr3": {"Vzz_1e21_V_per_m2": 1.53, "asymmetry": 0.98, "isotope": "87Sr", "quadrupole_coupling_size_MHz": 11.3, "highest_NQR_line_MHz": 1.72}, "Sr4": {"Vzz_1e21_V_per_m2": -1.87, "asymmetry": 0.03, "isotope": "87Sr", "quadrupole_coupling_size_MHz": 13.8, "highest_NQR_line_MHz": 2.3}, "Sr5": {"Vzz_1e21_V_per_m2": 2.49, "asymmetry": 0.64, "isotope": "87Sr", "quadrupole_coupling_size_MHz": 18.4, "highest_NQR_line_MHz": 2.96}, "Sr6": {"Vzz_1e21_V_per_m2": 5.87, "asymmetry": 0.14, "isotope": "87Sr", "quadrupole_coupling_size_MHz": 43.3, "highest_NQR_line_MHz": 7.2}, "Pd1": {"Vzz_1e21_V_per_m2": -2.87, "asymmetry": 0.92, "Vzz_axis": "towards a neighbouring Sr", "isotope": "105Pd", "quadrupole_coupling_size_MHz": 45.8, "highest_NQR_line_MHz": 12.3}, "Pd2": {"Vzz_1e21_V_per_m2": 6.19, "asymmetry": 0.47, "Vzz_axis": "along c", "isotope": "105Pd", "quadrupole_coupling_size_MHz": 98.8, "highest_NQR_line_MHz": 28.5}, "Pd3": {"Vzz_1e21_V_per_m2": 5.06, "asymmetry": 0.32, "Vzz_axis": "at 85° to its shortest bond (to Ag)", "isotope": "105Pd", "quadrupole_coupling_size_MHz": 80.8, "highest_NQR_line_MHz": 23.8}, "Ag1": {"Vzz_1e21_V_per_m2": -2.9, "asymmetry": 0.03}, "Ag2": {"Vzz_1e21_V_per_m2": 6.24, "asymmetry": 0.56}}}, "structure": {"cell": {"a": 12.378, "b": 9.363, "c": 8.331, "beta": 109.02}, "sites": [["Sr", "2a", 0, 0, 0], ["Sr", "2a", 0.0075, 0, 0.517], ["Sr", "2a", 0.489, 0, 0.9981], ["Sr", "2a", 0.499, 0, 0.5111], ["Sr", "4b", 0.2205, 0.2398, 0.8658], ["Sr", "4b", 0.2383, 0.2366, 0.3721], ["Pd", "2a", 0.2761, 0, 0.1419], ["Pd", "2a", 0.2888, 0, 0.6499], ["Pd", "4b", 0.4363, 0.2513, 0.7228], ["Ag", "2a", 0.7819, 0, 0.1481], ["Ag", "2a", 0.7903, 0, 0.6492]], "relaxed_in": "r²SCAN", "starting_structure": "a calculated one from the Alexandria database"}, "ground_state": {"method": "r²SCAN", "program": "our DFT code", "energy_above_hull_meV_per_atom": 29, "magnetic_order": "none"}, "notes_on_the_results": {"notes": ["By Löwdin's projections, Pd1's d orbitals hold 9.49 electrons, and dxy + dx²−y² − (dxz + dyz)/2 − dz² is −0.01, with z along the axis of Vzz; Pd2's d orbitals hold 9.47 electrons, and dxy + dx²−y² − (dxz + dyz)/2 − dz² is −0.01, with z along the axis of Vzz; Pd3's d orbitals hold 9.49 electrons, and dxy + dx²−y² − (dxz + dyz)/2 − dz² is −0.01, with z along the axis of Vzz. These counts move charge from anions to cations, so they compare only between sites with like neighbours, and to about 0.03 electron. A positive imbalance makes Vzz more positive, but uneven p orbitals, which aren't counted, often outweigh it.", "The gradient at Pd1, Pd2 and Pd3 is what is left of large parts that cancel. In our repeats of gradients over 0.3 × 10²¹ V/m² that passed our other checks, our DFT code's and VASP's sizes differed by over a quarter at 3 of 36 sites of Pd and 12 of 55 of Pt.", "At Sr1, Sr2, Sr3, Sr4, Sr5, Sr6, Ag1 and Ag2, a coarser mesh of k-points may change the gradient by up to a quarter, or by 0.04 × 10²¹ V/m² where it is small.", "Where the asymmetry is near 1, Vzz's sign and axis say little."]}, "run_times": {"this_property": ["Our DFT code, r²SCAN single point with electric field gradients, 2 runs (14 atoms): 35 s (192 k-points) and 66 s (448 k-points) on 16 vCPUs (AMD EPYC).", "Our DFT code, r²SCAN single point (14 atoms, 192 k-points): 58 s on 16 vCPUs (AMD EPYC).", "Together these used 42 vCPU-minutes."]}}